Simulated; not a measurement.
{"formula": "Cs7Fe4F15", "space_group": "P2_1/c", "property": "effective masses", "method": {"name": "r²SCAN+U without spin–orbit coupling or phonons, as the bare bands' conductivity masses, averaged over each edge's carriers at 300 K", "program": "The DFT code and BoltzTraP2 26.3.1"}, "notes": ["A carrier's mass is the harmonic mean over directions.", "The distance to the next band is the least at one k-point, among the states within 0.1 eV of the edge.", "The moments are held in their order, which a real crystal may have lost at 300 K. Another order, even of nearly the same energy, can halve or double a heavy mass.", "Values are capped at 50 mₑ. A heavier mass is only rough, and the interpolation's noise can make it far too light.", "These masses can depend strongly on the U, and with the same U two codes differed by a quarter in one of our tests. Real carriers in such a crystal may hop as small polarons, which are left out.", "Coordinates of k are in the reciprocal axes of the conventional cell.", "The remaining notes are on the crystal's structure and ground state.", "In our tests on five chlorides and bromides, the gap in r²SCAN with a U was up to 1.5 eV too narrow. We have tested no fluoride, whose gap may be several eV too narrow.", "r²SCAN+U can choose the wrong magnetic order, or give one to a crystal that really has none."], "caution": "Some of these results are doubtful; see the notes after them.", "structure": {"cell": {"a": 7.822, "b": 11.065, "c": 11.89, "beta": 92.39}, "sites": [["Cs", "2a", 0, 0, 0], ["Cs", "4e", 0.1582, 0.1511, 0.3039], ["Cs", "4e", 0.3281, 0.0021, 0.6686], ["Cs", "4e", 0.4996, 0.1805, 0.0275], ["Fe", "4e", 0.0771, 0.6647, 0.929], ["Fe", "4e", 0.2634, 0.672, 0.7271], ["F", "2c", 0, 0, 0.5], ["F", "4e", 0.0248, 0.6031, 0.7546], ["F", "4e", 0.1499, 0.2366, 0.5598], ["F", "4e", 0.1706, 0.7362, 0.0825], ["F", "4e", 0.1739, 0.6834, 0.3351], ["F", "4e", 0.3105, 0.591, 0.8972], ["F", "4e", 0.3365, 0.5204, 0.6408], ["F", "4e", 0.4933, 0.7439, 0.726]], "relaxed_in": "r²SCAN+U (U = 2.5 eV on Fe)", "starting_structure": "a measured one from the Crystallography Open Database"}, "values": {"electron_mass_mₑ": 0.53, "electron_masses_by_direction_mₑ": {"at 10° from c": 0.49, "along b": 0.53, "at 10° from the normal to the bc plane": 0.57}, "electron_density_of_states_mass_mₑ": 0.52, "effective_density_of_conduction_states_at_300_K_per_cm3": 9.3e+18, "conduction_bottom_at": "Γ", "distance_to_the_next_conduction_band_of_its_spin_eV": 0.27, "hole_mass_mₑ": "over 50", "hole_masses_by_direction_mₑ": {"at 4° from a": "over 50", "along b": "over 50", "at 4° from the normal to the ab plane": "over 50"}, "hole_density_of_states_mass_mₑ": 27, "effective_density_of_valence_states_at_300_K_per_cm3": 3.5e+21, "valence_top_at": "zone-boundary point k = (0.5, 0, 0)", "distance_to_the_next_valence_band_of_its_spin_eV": 0.0}, "ground_state": {"method": "r²SCAN+U", "program": "dft", "energy_above_hull_meV_per_atom": 9, "magnetic_order": "antiferromagnetic"}, "notes_on_the_results": {"notes": ["The valence band comes within 0.02 eV of its top at Γ too.", "Holes, whose edge lies at the zone-boundary point k = (0.5, 0, 0): 9700 mₑ at 4° from a, 11000 along b and 16000 at 4° from the normal to the ab plane, with a harmonic mean of 12000. Their band comes within 0.02 eV of that edge at Γ, where the gap counts as direct. Their density-of-states mass, with all bands and valleys, is 27.0 mₑ. Two bands of one spin meet at the edge, to within 5 meV.", "A check of the slopes at some points suggests that the interpolation makes the holes about 11% too heavy."], "on_the_method": {"known_error": "We have no test on magnets or on bands as narrow as its holes', whose masses depend strongly on the functional and the U, and whose real carriers often hop as small polarons."}}, "run_times": {"this_property": ["r²SCAN+U single point with band energies, 5 runs (52 atoms, 40 k-points, spin-polarised): from 91 s (bands at 20 k-points) to 22 min (bands at 320 k-points) on 16 vCPUs, summing to 56 min.", "BoltzTraP2, band interpolation and Boltzmann transport (52 atoms, 16 bands, 245 irreducible k-points): 4 s on 4 vCPUs (Intel Xeon).", "Together these used 15 vCPU-hours."]}}